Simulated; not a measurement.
{"material": "amorphous Al₄₂Si₂₇B₁₈P₁₃ oxide", "family": "silicate glasses and oxynitrides", "design": {"base": "Al", "second": "P", "second_percent": 13, "third": "Si", "third_percent": 27, "fourth": "B", "fourth_percent": 18, "nitrogen": 0}, "nominal_atomic_percent": {"Al": 15.19, "B": 6.51, "O": 63.83, "P": 4.7, "Si": 9.76}, "method": "One cell of this glass, which learned potentials quenched from the melt and DFT then relaxed. One cell's values scatter about the glass's. Springs kept the hot anions from pairing. So fast a quench leaves more disorder than a real glass has, and the composition may really crystallise or unmix. VASP then calculated the cells in r²SCAN+rVV10 at one k-point, without spin. A cell counts as relaxed if no force is over 0.15 eV/Å. A learned potential proposes how the ions follow a strain or a field, and directions in which it slides are pinned. That can leave one cell's modulus a fifth too high. The moduli are Voigt's averages, an upper bound. Neighbours are counted within 1.32 times the cation's usual distance to its three nearest anions, and their means are over the cations. The mean bond length averages each kind of bond's median. The formation energy is from the elements' crystals and molecules, whose runs had their own cutoff and k-meshes, with no correction. The electrons' responses are plain r²SCAN's. The spectrum is of independent electrons on a finer mesh, with the empty bands raised by HSE06's shift. Tauc's line is fitted where α is 30,000 to 200,000 per cm, and no gap is given where it ends well below the cells' lowest transitions. The index is at 633 nm, from ε∞ in a finite field, with that spectrum's dispersion.", "check_against_measurements": {"summary": "Against measurements on dense films and bulk glasses of oxides and oxynitrides, this method's mean error, and its root-mean-square error in a change, were: density 1% low and 5% (45 cases); Young's modulus 18% low and 21% (29 cases); index 1% high and 3% (34 cases); dielectric constant κ 3% low and 37% (76 cases); Tauc gap 13% low and 23% (31 cases, and 1 with no value). Over amorphous materials of all sorts, they were 1% high and 2% for 50 bond lengths, and 1% high and 13% for 53 coordination numbers. No formation energy or thermal conductivity was compared.", "properties": {"density": {"bar": "met", "least_change_taken_as_resolved": "12%"}, "Young's modulus": {"bar": "missed, with an error in a change of 21% (23% among films), against a bar of 11% and 64% for predicting no change", "least_change_taken_as_resolved": "26%"}, "refractive index": {"bar": "missed, with an error in a change of 4.1% among films, against a bar of 3.5% and 19% for predicting no change", "least_change_taken_as_resolved": "7%"}, "dielectric constant κ": {"bar": "missed, with an error in a change of 37% (45% among films), against a bar of 15% and 90% for predicting no change", "least_change_taken_as_resolved": "57%"}, "Tauc gap": {"bar": "missed, with an error in a change of 23%, against a bar of 9% and 39% for predicting no change", "least_change_taken_as_resolved": "26%"}, "mean bond length": {"bar": "missed, with an error in a change of 2.7% among films, against a bar of 2% and 22% for predicting no change", "least_change_taken_as_resolved": "4%"}, "mean coordination number": {"bar": "missed, with an error in a change of 13% (15% among films), against a bar of 10% and 69% for predicting no change", "least_change_taken_as_resolved": "17%"}}}, "atoms_in_the_cell": {"Al": 15, "B": 7, "O": 63, "P": 4, "Si": 10}, "density_g_per_cm3": 2.4, "youngs_modulus_gpa": 73.83, "mean_coordination": 3.944, "mean_bond_length_angstrom": 1.65, "formation_energy_ev_per_atom": -2.891, "static_dielectric_constant": 5.323, "refractive_index": 1.518, "tauc_gap_ev": 6.93, "bulk_modulus_gpa": 52.452, "shear_modulus_gpa": 29.172, "electronic_dielectric_constant": 2.277, "hse06_gap_between_levels_at_gamma_ev": 5.932, "failures": [], "structure_from_the_learned_potential": {"cubic_cell_side_angstrom": 10.93, "positions_angstrom": {"Al": [[0.709, 4.732, 5.279], [4.355, 0.817, 2.941], [0.442, 8.998, 10.548], [3.882, 6.167, 4.633], [4.671, 0.495, 5.785], [6.218, 9.437, 4.121], [5.198, 2.702, 7.051], [9.052, 4.004, 3.988], [0.444, 5.537, 0.259], [4.794, 8.497, 6.735], [9.049, 10.34, 3.5], [6.326, 5.261, 2.612], [6.914, 6.179, 4.933], [9.644, 0.62, 8.304], [1.729, 1.366, 4.716]], "B": [[4.338, 0.707, 0.241], [7.355, 9.384, 1.457], [2.587, 3.916, 0.016], [0.125, 1.062, 10.745], [2.926, 3.758, 5.387], [10.872, 6.103, 2.876], [1.882, 7.547, 9.469]], "O": [[4.041, 3.513, 6.047], [5.302, 9.826, 5.652], [3.983, 3.771, 0.246], [0.116, 1.972, 0.873], [10.629, 4.373, 10.164], [3.945, 0.373, 9.932], [9.96, 3.132, 2.716], [4.271, 2.568, 2.488], [10.658, 5.217, 3.873], [7.326, 5.401, 6.374], [7.59, 9.485, 2.832], [4.106, 9.538, 7.922], [3.707, 8.238, 1.183], [0.7, 7.22, 3.339], [1.06, 6.098, 6.289], [2.66, 4.916, 4.688], [3.561, 7.25, 6.047], [9.882, 8.609, 9.778], [4.503, 9.462, 3.251], [3.828, 0.222, 1.375], [1.997, 0.154, 8.007], [5.349, 1.739, 0.37], [2.418, 6.868, 8.396], [7.3, 8.546, 9.397], [0.378, 10.741, 10.833], [2.055, 9.259, 2.921], [9.6, 0.684, 2.459], [9.991, 3.878, 5.61], [9.254, 1.787, 7.104], [6.155, 3.667, 8.026], [1.037, 0.125, 5.602], [3.468, 0.907, 4.514], [2.076, 3.221, 9.852], [5.168, 7.316, 10.122], [10.526, 9.388, 3.702], [0.941, 1.537, 3.162], [1.726, 3.032, 5.386], [1.948, 8.883, 9.63], [10.503, 10.25, 7.619], [8.107, 0.052, 4.829], [7.137, 5.874, 9.065], [1.509, 8.718, 6.659], [3.376, 7.202, 3.348], [10.433, 5.987, 1.644], [7.818, 2.706, 4.216], [6.099, 9.11, 1.005], [7.852, 5.333, 3.578], [10.777, 1.714, 9.511], [6.55, 7.838, 4.712], [8.778, 4.161, 8.041], [6.09, 1.624, 5.882], [4.277, 1.151, 7.429], [0.338, 3.458, 7.751], [0.197, 8.681, 1.368], [8.453, 10.912, 9.343], [5.839, 7.432, 7.518], [6.144, 3.866, 1.534], [5.994, 0.565, 3.64], [1.05, 6.956, 10.388], [8.382, 9.622, 0.658], [5.405, 5.465, 4.17], [1.916, 4.721, 0.811], [5.847, 6.615, 1.669]], "P": [[3.449, 8.532, 2.672], [4.939, 3.014, 1.183], [10.603, 1.827, 2.353], [0.559, 8.65, 2.794]], "Si": [[0.503, 3.289, 9.352], [8.534, 9.422, 9.941], [6.379, 7.3, 9.002], [2.04, 7.214, 6.862], [1.014, 10.239, 6.985], [9.751, 3.292, 7.12], [7.141, 1.35, 4.626], [5.264, 7.746, 0.723], [3.529, 10.913, 8.434], [7.305, 4.796, 7.864]]}}, "structure_relaxed_by_dft": {"cubic_cell_side_angstrom": 10.941, "positions_angstrom": {"Al": [[0.721, 4.744, 5.258], [4.353, 0.748, 2.955], [0.449, 9.009, 10.548], [3.895, 6.164, 4.636], [4.682, 0.492, 5.801], [6.222, 9.443, 4.116], [5.206, 2.708, 7.049], [9.075, 4.016, 3.989], [0.409, 5.582, 0.255], [4.809, 8.506, 6.719], [9.07, 10.366, 3.515], [6.329, 5.226, 2.615], [6.912, 6.176, 4.926], [9.683, 0.633, 8.329], [1.737, 1.349, 4.708]], "B": [[4.289, 0.701, 0.235], [7.381, 9.363, 1.483], [2.547, 3.947, 0.081], [0.118, 1.067, 10.753], [2.926, 3.753, 5.382], [10.864, 6.129, 2.868], [1.888, 7.566, 9.466]], "O": [[4.03, 3.513, 6.062], [5.322, 9.839, 5.645], [3.934, 3.8, 0.358], [0.113, 1.972, 0.879], [10.622, 4.398, 10.175], [3.905, 0.359, 9.935], [10.016, 3.121, 2.755], [4.258, 2.511, 2.523], [10.656, 5.242, 3.867], [7.319, 5.403, 6.37], [7.618, 9.486, 2.86], [4.109, 9.551, 7.895], [3.715, 8.24, 1.2], [0.709, 7.24, 3.325], [1.073, 6.108, 6.274], [2.661, 4.918, 4.674], [3.579, 7.249, 6.052], [9.894, 8.594, 9.8], [4.505, 9.514, 3.244], [3.805, 0.202, 1.375], [2.01, 0.171, 7.967], [5.286, 1.755, 0.357], [2.418, 6.88, 8.392], [7.307, 8.561, 9.426], [0.366, 10.753, 10.818], [2.071, 9.272, 2.939], [9.623, 0.688, 2.464], [10.02, 3.883, 5.607], [9.301, 1.79, 7.115], [6.167, 3.67, 8.033], [1.0, 0.119, 5.581], [3.47, 0.874, 4.534], [2.06, 3.248, 9.912], [5.173, 7.327, 10.127], [10.546, 9.405, 3.678], [0.968, 1.501, 3.144], [1.722, 3.023, 5.36], [1.955, 8.907, 9.623], [10.529, 10.258, 7.649], [8.134, 0.081, 4.84], [7.157, 5.893, 9.061], [1.524, 8.733, 6.641], [3.413, 7.243, 3.383], [10.408, 6.035, 1.637], [7.834, 2.723, 4.203], [6.124, 9.056, 1.056], [7.859, 5.332, 3.574], [10.785, 1.736, 9.524], [6.502, 7.825, 4.688], [8.793, 4.17, 8.027], [6.078, 1.651, 5.851], [4.31, 1.152, 7.443], [0.353, 3.48, 7.769], [0.253, 8.71, 1.359], [8.496, 10.917, 9.368], [5.859, 7.464, 7.524], [6.126, 3.82, 1.564], [6.013, 0.551, 3.628], [1.053, 6.977, 10.39], [8.396, 9.62, 0.671], [5.408, 5.438, 4.168], [1.856, 4.76, 0.857], [5.811, 6.557, 1.661]], "P": [[3.465, 8.554, 2.685], [4.904, 2.993, 1.226], [10.636, 1.818, 2.362], [0.579, 8.67, 2.786]], "Si": [[0.499, 3.312, 9.374], [8.554, 9.424, 9.964], [6.389, 7.316, 9.01], [2.053, 7.226, 6.853], [1.013, 10.251, 6.971], [9.781, 3.304, 7.119], [7.149, 1.365, 4.611], [5.264, 7.718, 0.731], [3.536, 10.925, 8.425], [7.314, 4.804, 7.865]]}}, "run_times": ["melt and quench on the learned potential PET-MAD-S 1.6 (with VASP's single points, to correct its pressure), 6 runs (97 to 100 atoms): 5,549 to 6,974 s each on 4 vCPUs (AMD EPYC).", "r²SCAN+rVV10 relaxation in VASP, 6 runs (97 to 100 atoms): 291 to 485 s each on 16 vCPUs (AMD EPYC, Intel Xeon).", "r²SCAN response to a field in VASP, 4 runs (97 to 100 atoms): 605 to 1,773 s each on 16 vCPUs (AMD EPYC, Intel Xeon).", "r²SCAN response to a field in VASP (again, by damped steps, as the Born charges had missed their sum rule), 2 runs (99 to 100 atoms): 1,755 to 1,814 s each on 16 vCPUs (AMD EPYC).", "r²SCAN+rVV10 force constants in VASP, 4 runs (97 to 100 atoms): 404 to 825 s each on 16 vCPUs (AMD EPYC).", "r²SCAN+rVV10 elastic constants in VASP, 6 runs (97 to 100 atoms): 605 to 987 s each on 16 vCPUs (AMD EPYC, Intel Xeon).", "HSE06 levels in VASP, 4 runs (97 to 100 atoms): 120 to 152 s each on 16 vCPUs (AMD EPYC, Intel Xeon).", "r²SCAN optical spectrum in VASP, 4 runs (97 to 100 atoms): 331 to 544 s each on 16 vCPUs (AMD EPYC, Intel Xeon)."]}